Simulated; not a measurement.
{"material": "amorphous Ge₂₉Ga₂₆Si₁₄Te₃₁", "family": "selector and phase-change alloys", "design": {"base": "Ge", "second": "Te", "second_percent": 31, "third": "Si", "third_percent": 14, "fourth": "Ga", "fourth_percent": 26}, "nominal_atomic_percent": {"Ga": 26.0, "Ge": 29.0, "Si": 14.0, "Te": 31.0}, "method": "One cell of this glass, which learned potentials quenched from the melt and DFT then relaxed. One cell's values scatter about the glass's. The melts were cooled under a load, which was chosen to bring six trial glasses near their measured densities. So fast a quench leaves more disorder than a real glass has, and the composition may really crystallise or unmix. VASP then calculated the cells in r²SCAN+rVV10 at one k-point, without spin. A cell counts as relaxed if no force is over 0.15 eV/Å. A learned potential proposes how the ions follow a strain or a field, and directions in which it slides are pinned. That can leave one cell's modulus a fifth too high. The moduli are Voigt's averages, an upper bound. Neighbours are counted within 0.4 Å of the sum of their covalent radii but not across four-membered rings, and their means are over the atoms. The mean bond length averages each kind of bond's median. The formation energy is from the elements' crystals and molecules, whose runs had their own cutoff and k-meshes, with no correction. The electrons' responses are plain r²SCAN's. The spectrum is of independent electrons on a finer mesh, with the empty bands raised by HSE06's shift. Tauc's line is fitted where α is 100,000 to 400,000 per cm. The index is at 1550 nm, from that spectrum alone. The index leaves out the defects' absorption, below the Tauc gap or under 0.25 eV in r²SCAN. A nearly gapless cell's index can be a fifth from the others'.", "check_against_measurements": {"summary": "Against measurements on chalcogenide films and glasses, this method's mean error, and its root-mean-square error in a change, were: density 3% low and 4% (32 cases, and 1 with no value); Young's modulus 14% low and 20% (32 cases); index 7% high and 11% (18 cases); dielectric constant κ 4% high and 24% (8 cases, and 2 with no value); Tauc gap 22% low and 29% (27 cases). Over amorphous materials of all sorts, they were 1% high and 2% for 50 bond lengths, and 1% high and 13% for 53 coordination numbers. Between like materials the Tauc gap did no better than predicting no change. There were too few cases to judge dielectric constant κ. No formation energy or thermal conductivity was compared.", "properties": {"density": {"bar": "met", "least_change_taken_as_resolved": "10%"}, "Young's modulus": {"bar": "missed, with an error in a change of 20%, against a bar of 13% and 44% for predicting no change", "least_change_taken_as_resolved": "22%"}, "refractive index": {"bar": "missed, with an error in a change of 11%, against a bar of 3.5% and 22% for predicting no change", "least_change_taken_as_resolved": "13%"}, "mean bond length": {"bar": "missed, with an error in a change of 2.7% among films, against a bar of 2% and 22% for predicting no change", "least_change_taken_as_resolved": "4%"}, "mean coordination number": {"bar": "missed, with an error in a change of 13% (15% among films), against a bar of 10% and 69% for predicting no change", "least_change_taken_as_resolved": "17%"}}, "failed": {"Tauc gap, between like materials": "an error in a change of 29%, against a bar of 9% and 24% for predicting no change"}}, "atoms_in_the_cell": {"Ga": 26, "Ge": 29, "Si": 14, "Te": 31}, "density_g_per_cm3": 5.075, "youngs_modulus_gpa": 57.461, "mean_coordination": 3.6, "mean_bond_length_angstrom": 2.564, "formation_energy_ev_per_atom": -0.015, "bulk_modulus_gpa": 38.77, "shear_modulus_gpa": 22.93, "failures": [], "structure_from_the_learned_potential": {"cubic_cell_side_angstrom": 13.956, "positions_angstrom": {"Ga": [[6.266, 8.221, 3.35], [8.742, 0.921, 4.554], [3.003, 11.059, 11.965], [12.146, 13.203, 2.641], [9.31, 10.47, 2.887], [1.886, 0.867, 10.758], [5.765, 12.155, 7.369], [13.277, 6.379, 11.264], [1.014, 5.314, 1.93], [12.777, 10.919, 6.868], [10.952, 2.075, 7.78], [3.665, 1.811, 3.924], [12.115, 8.235, 3.153], [9.054, 4.681, 9.862], [3.059, 9.604, 4.493], [10.365, 7.949, 12.435], [8.146, 4.28, 13.382], [4.234, 3.052, 13.777], [12.727, 7.014, 7.3], [1.415, 11.199, 8.118], [11.097, 2.599, 11.826], [0.688, 12.503, 6.02], [5.587, 8.851, 11.051], [8.074, 1.319, 6.847], [2.246, 7.742, 9.114], [9.403, 13.424, 12.343]], "Ge": [[1.315, 4.446, 6.011], [7.054, 13.419, 3.695], [9.436, 8.293, 10.128], [6.647, 11.482, 5.169], [0.189, 1.92, 0.348], [5.062, 6.176, 2.534], [12.122, 3.85, 4.745], [12.525, 3.565, 8.918], [2.441, 4.216, 10.288], [10.042, 7.131, 3.896], [1.86, 3.806, 0.177], [8.938, 10.544, 5.314], [11.312, 4.9, 10.964], [0.335, 0.912, 5.853], [3.226, 6.028, 5.774], [0.423, 3.886, 3.79], [3.891, 1.342, 6.377], [9.233, 10.743, 9.858], [0.338, 0.275, 12.499], [1.374, 5.293, 12.185], [1.784, 2.329, 7.195], [11.974, 1.586, 5.639], [0.83, 2.613, 9.393], [13.016, 6.678, 1.413], [10.621, 12.117, 6.317], [4.242, 12.051, 1.86], [11.834, 2.783, 0.21], [8.043, 2.406, 1.011], [5.056, 0.288, 2.622]], "Si": [[5.136, 10.374, 3.563], [3.194, 8.805, 11.05], [13.828, 7.673, 9.277], [5.815, 1.345, 0.641], [10.863, 13.784, 4.581], [10.429, 4.807, 3.306], [1.836, 12.447, 1.717], [1.249, 1.664, 3.807], [10.042, 5.686, 13.166], [0.4, 0.325, 2.125], [11.283, 5.007, 1.081], [13.03, 4.759, 6.818], [4.811, 11.59, 13.519], [8.925, 8.173, 5.769]], "Te": [[4.805, 4.218, 4.395], [2.637, 7.224, 3.005], [10.269, 0.775, 0.998], [6.499, 11.085, 9.757], [6.051, 13.658, 12.625], [12.919, 8.2, 13.171], [13.418, 8.694, 5.45], [9.5, 10.53, 12.502], [12.094, 0.221, 11.085], [8.523, 8.032, 1.97], [5.848, 0.819, 8.135], [5.678, 5.354, 13.86], [2.949, 12.632, 9.785], [0.927, 10.986, 3.625], [3.133, 9.381, 7.21], [11.69, 10.598, 1.839], [2.705, 7.377, 13.077], [7.238, 6.85, 10.129], [3.84, 5.69, 8.67], [10.142, 7.187, 7.768], [6.542, 7.438, 5.88], [4.133, 2.391, 11.15], [8.272, 3.376, 3.482], [7.879, 12.146, 1.588], [13.229, 10.183, 9.474], [8.354, 2.502, 11.329], [0.738, 11.711, 13.402], [9.688, 13.682, 8.364], [8.88, 3.802, 7.338], [3.438, 12.738, 5.948], [6.077, 9.436, 13.584]]}}, "structure_relaxed_by_dft": {"cubic_cell_side_angstrom": 13.934, "positions_angstrom": {"Ga": [[6.289, 8.233, 3.242], [8.639, 0.939, 4.583], [2.949, 11.035, 11.921], [12.096, 13.188, 2.64], [9.309, 10.485, 2.875], [1.927, 0.851, 10.774], [5.728, 12.081, 7.368], [13.281, 6.403, 11.284], [1.074, 5.328, 1.988], [12.674, 10.794, 6.816], [10.864, 2.017, 7.837], [3.589, 1.806, 3.929], [12.117, 8.242, 3.193], [8.985, 4.657, 9.832], [3.087, 9.483, 4.475], [10.361, 7.964, 12.468], [8.16, 4.202, 13.386], [4.261, 3.086, 13.757], [12.626, 6.999, 7.37], [1.422, 11.117, 8.098], [11.123, 2.633, 11.843], [0.716, 12.428, 5.991], [5.622, 8.903, 11.023], [8.012, 1.27, 6.895], [2.274, 7.717, 9.072], [9.375, 13.496, 12.125]], "Ge": [[1.283, 4.407, 6.113], [6.982, 13.435, 3.665], [9.417, 8.203, 10.128], [6.596, 11.482, 5.125], [0.232, 1.922, 0.383], [5.041, 6.213, 2.499], [12.114, 3.84, 4.751], [12.452, 3.51, 8.95], [2.441, 4.209, 10.271], [10.04, 7.133, 3.908], [1.887, 3.808, 0.2], [8.91, 10.534, 5.307], [11.256, 4.978, 10.903], [0.257, 0.857, 5.905], [3.156, 6.013, 5.895], [0.466, 3.912, 3.857], [3.864, 1.392, 6.431], [9.351, 10.645, 9.715], [0.369, 0.279, 12.508], [1.38, 5.281, 12.162], [1.696, 2.262, 7.254], [11.911, 1.599, 5.672], [0.783, 2.592, 9.466], [13.028, 6.657, 1.465], [10.566, 12.128, 6.257], [4.212, 12.02, 1.83], [11.872, 2.782, 0.251], [8.042, 2.381, 1.067], [4.975, 0.298, 2.598]], "Si": [[5.121, 10.367, 3.493], [3.223, 8.786, 11.0], [13.813, 7.678, 9.29], [5.813, 1.362, 0.649], [10.779, 13.811, 4.55], [10.414, 4.8, 3.334], [1.801, 12.393, 1.748], [1.179, 1.637, 3.855], [10.047, 5.638, 13.151], [0.377, 0.305, 2.153], [11.282, 4.984, 1.116], [12.956, 4.747, 6.87], [4.786, 11.573, 13.454], [8.859, 8.175, 5.738]], "Te": [[4.7, 4.248, 4.313], [2.65, 7.442, 2.643], [10.275, 0.729, 0.913], [6.599, 11.087, 9.742], [6.029, 13.666, 12.607], [12.944, 8.19, 13.226], [13.488, 8.558, 5.501], [9.795, 10.634, 12.34], [12.125, 0.257, 11.038], [8.577, 8.001, 1.902], [5.795, 0.772, 8.184], [5.702, 5.418, 13.798], [2.955, 12.576, 9.718], [0.92, 10.918, 3.661], [3.241, 9.395, 7.215], [11.689, 10.606, 1.823], [2.806, 7.322, 13.039], [7.154, 6.844, 10.048], [3.905, 5.636, 8.598], [10.046, 7.144, 7.723], [6.467, 7.482, 5.827], [4.161, 2.396, 11.125], [8.221, 3.421, 3.524], [7.911, 12.187, 1.562], [13.207, 10.191, 9.458], [8.355, 2.475, 11.295], [0.705, 11.677, 13.379], [9.667, 13.595, 8.416], [8.795, 3.772, 7.288], [3.429, 12.754, 5.904], [6.126, 9.438, 13.565]]}}, "run_times": ["melt and quench on a learned NEP in LAMMPS, and an anneal on PET-MAD-S 1.6, 6 runs (100 atoms): 789 to 1,217 s each on 4 vCPUs (AMD EPYC, Intel Xeon).", "r²SCAN+rVV10 relaxation in VASP, 6 runs (100 atoms): 441 to 1,287 s each on 16 vCPUs (AMD EPYC).", "r²SCAN response to a field in VASP, 2 runs (100 atoms): 964 to 2,078 s each on 16 vCPUs (AMD EPYC, Intel Xeon).", "r²SCAN+rVV10 force constants in VASP, 2 runs (100 atoms): 639 to 857 s each on 16 vCPUs (AMD EPYC, Intel Xeon).", "r²SCAN+rVV10 elastic constants in VASP, 6 runs (100 atoms): 699 to 1,051 s each on 16 vCPUs (AMD EPYC, Intel Xeon).", "HSE06 levels in VASP, 4 runs (100 atoms): 96 to 183 s each on 16 vCPUs (AMD EPYC, Intel Xeon).", "r²SCAN optical spectrum in VASP, 4 runs (100 atoms): 288 to 494 s each on 16 vCPUs (AMD EPYC, Intel Xeon).", "r²SCAN response to a field in VASP, with no result, 2 runs: 58 to 119 s each on 16 vCPUs (AMD EPYC)."]}